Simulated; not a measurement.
{"material": "AgMg(110) on NiSi₂(110) (fluorite structure)", "family": "metal films on silicides and a germanide", "design": {"metal": "AgMg(110)", "substrate": "NiSi2(110)"}, "interface": "AgMg(110) on NiSi₂(110) (fluorite structure)", "metal_structure": "caesium chloride", "model": "A clean film on a clean face, at 0 K. It is strained to a common cell with at least six of its atoms to a layer, and never to a smaller one or a multiple of that, even where the two lattices match, so it usually meets the face at many different sites. The work of adhesion is the work to part them, or twice the metal's surface energy if that is less. The contact angle follows from it by the Young–Dupré equation.", "method": "r²SCAN+rVV10 with PAW at 450 eV, in the DFT code. The learned potential PET-MAD searched for the face's reconstruction and the film's placing, and DFT relaxed the lowest that it found, with the ceramic's lower half held and the film's outer layers rigid. There is no dipole correction. Each material's crystal and surface energy, and an insulator's band edges, were calculated once beforehand, and aren't among this design's timed runs.", "check_against_measurements": {"summary": "No measurement of wetting was found for these crystals, so the values are unchecked. On insulating oxides and halides, the same method's changes were 0.73 J/m² off, against 0.84 for predicting none.", "properties": {}}, "warnings": ["The film is perfectly ordered, and none of its elements is let gather at a face. Its contact angle is only formal."], "work_of_adhesion_J_per_m2": 1.95, "work_to_part_J_per_m2": 1.95, "work_to_part_before_sides_relax_J_per_m2": 2.1, "work_to_part_by_PET_MAD_J_per_m2": 1.64, "given_back_as_sides_relax_J_per_m2": {"film": 0.05, "ceramic": 0.1}, "contact_angle_degrees": 37, "metal_surface_energy_J_per_m2": 1.09, "ceramic_surface_energy_mean_of_both_faces_J_per_m2": 1.48, "first_layer_above_highest_ceramic_atom_angstrom": 2.23, "first_layer_to_nearest_ceramic_atom": {"Ag–Ni": {"least_angstrom": 2.66, "mean_angstrom": 3.19, "film_atoms": 4, "film_atoms_near_the_least": 2, "near_means_within_angstrom": 0.35}, "Ag–Si": {"least_angstrom": 2.69, "mean_angstrom": 2.76, "film_atoms": 4, "film_atoms_near_the_least": 4, "near_means_within_angstrom": 0.35}, "Mg–Ni": {"least_angstrom": 2.52, "mean_angstrom": 3.16, "film_atoms": 4, "film_atoms_near_the_least": 1, "near_means_within_angstrom": 0.35}, "Mg–Si": {"least_angstrom": 2.68, "mean_angstrom": 2.86, "film_atoms": 4, "film_atoms_near_the_least": 3, "near_means_within_angstrom": 0.35}}, "in_the_top_angstrom_of_a_cell_of_the_bare_face": "2 Si and 1 Ni", "area_angstrom2": 61.3, "film_principal_strains": [0.0014, 0.0014], "angle_as_laid_between_film_shortest_in_plane_bond_and_face_shortest_repeat_degrees": 0.0, "k_mesh": [4, 3, 1], "crystals": ["NiSi₂ is indexed in Fm-3m, with a = 5.376 Å, as DFT relaxed it. It started from the Crystallography Open Database's entry 1537763, which PET-MAD relaxed first.", "AgMg is indexed in Pm-3m, with a = 3.288 Å, as DFT relaxed it. It started from the Crystallography Open Database's entry 1509456, which PET-MAD relaxed first."], "structure_relaxed_by_PET_MAD": {"cell_angstrom": [[3.802, 5.376, 0.0], [-7.603, 5.376, 0.0], [0.0, 0.0, 27.954]], "elements": ["Ni", "Ni", "Ni", "Si", "Si", "Si", "Si", "Si", "Si", "Ni", "Ni", "Ni", "Si", "Si", "Si", "Si", "Si", "Si", "Ni", "Ni", "Ni", "Si", "Si", "Si", "Si", "Si", "Si", "Ni", "Ni", "Ni", "Si", "Si", "Si", "Si", "Si", "Si", "Ni", "Ni", "Ni", "Si", "Si", "Si", "Si", "Si", "Si", "Mg", "Mg", "Mg", "Mg", "Ag", "Ag", "Ag", "Ag", "Mg", "Mg", "Mg", "Mg", "Ag", "Ag", "Ag", "Ag", "Mg", "Mg", "Mg", "Mg", "Ag", "Ag", "Ag", "Ag", "Mg", "Mg", "Mg", "Mg", "Ag", "Ag", "Ag", "Ag"], "positions_angstrom": [[-1.903, 8.063, 5.594], [1.898, 2.687, 5.594], [-1.903, 2.687, 5.594], [-3.804, 6.635, 5.5], [-0.002, 1.258, 5.5], [-0.002, 6.635, 5.5], [-3.804, 9.492, 5.5], [-0.002, 4.116, 5.5], [-3.804, 4.116, 5.5], [-3.801, 5.376, 7.509], [-7.602, 5.376, 7.509], [0.001, 5.376, 7.509], [-1.9, 9.407, 7.402], [1.901, 4.031, 7.402], [-1.9, 4.031, 7.402], [-1.901, 6.721, 7.402], [-5.702, 6.721, 7.402], [-1.901, 1.345, 7.402], [-1.901, 8.064, 9.35], [1.901, 2.688, 9.35], [-1.901, 2.688, 9.35], [-3.802, 6.72, 9.35], [-0.0, 1.344, 9.35], [-0.0, 6.72, 9.35], [-3.802, 9.408, 9.35], [-0.0, 4.032, 9.35], [-3.802, 4.032, 9.35], [-3.805, 5.383, 11.243], [3.806, 5.371, 11.231], [-0.014, 5.372, 11.248], [-1.893, 9.433, 11.215], [1.894, 4.039, 11.27], [-1.916, 4.002, 11.311], [-1.91, 6.692, 11.21], [-5.698, 6.742, 11.305], [-1.904, 1.325, 11.266], [-1.914, 8.059, 12.957], [-5.75, 8.134, 13.139], [-1.883, 2.6, 13.14], [-3.806, 6.737, 13.225], [0.035, 1.252, 13.164], [-0.075, 6.699, 13.27], [-3.766, 9.395, 13.231], [-0.064, 4.091, 13.187], [-3.809, 3.984, 13.16], [-1.983, 7.92, 15.469], [-5.72, 10.568, 15.118], [-3.818, 5.218, 15.554], [-7.688, 7.952, 15.498], [-4.853, 7.804, 15.624], [-0.867, 5.263, 15.519], [-2.975, 10.643, 15.479], [0.884, 7.901, 15.62], [-3.853, 9.256, 17.819], [-0.087, 6.584, 17.864], [-5.818, 6.563, 17.86], [-1.927, 3.892, 17.838], [-2.92, 6.586, 17.762], [-6.66, 9.329, 17.684], [-1.012, 9.255, 17.748], [-4.878, 11.88, 17.675], [-1.982, 7.926, 20.129], [-5.784, 10.614, 20.129], [-3.883, 5.238, 20.129], [-7.684, 7.926, 20.129], [-4.833, 7.926, 20.129], [-1.032, 5.238, 20.129], [-2.932, 10.614, 20.129], [0.869, 7.926, 20.129], [-3.883, 9.27, 22.454], [-0.081, 6.582, 22.454], [-5.784, 6.582, 22.454], [-1.982, 3.893, 22.454], [-2.932, 6.582, 22.454], [-6.734, 9.27, 22.454], [-1.032, 9.27, 22.454], [-4.833, 11.958, 22.454]]}, "structure_relaxed_by_DFT": {"cell_angstrom": [[3.802, 5.376, 0.0], [-7.603, 5.376, 0.0], [0.0, 0.0, 27.954]], "elements": ["Ni", "Ni", "Ni", "Si", "Si", "Si", "Si", "Si", "Si", "Ni", "Ni", "Ni", "Si", "Si", "Si", "Si", "Si", "Si", "Ni", "Ni", "Ni", "Si", "Si", "Si", "Si", "Si", "Si", "Ni", "Ni", "Ni", "Si", "Si", "Si", "Si", "Si", "Si", "Ni", "Ni", "Ni", "Si", "Si", "Si", "Si", "Si", "Si", "Mg", "Mg", "Mg", "Mg", "Ag", "Ag", "Ag", "Ag", "Mg", "Mg", "Mg", "Mg", "Ag", "Ag", "Ag", "Ag", "Mg", "Mg", "Mg", "Mg", "Ag", "Ag", "Ag", "Ag", "Mg", "Mg", "Mg", "Mg", "Ag", "Ag", "Ag", "Ag"], "positions_angstrom": [[-1.903, 8.063, 5.594], [1.898, 2.687, 5.594], [-1.903, 2.687, 5.594], [-3.804, 6.635, 5.5], [-0.002, 1.258, 5.5], [-0.002, 6.635, 5.5], [-3.804, 9.492, 5.5], [-0.002, 4.116, 5.5], [-3.804, 4.116, 5.5], [-3.801, 5.376, 7.509], [-7.602, 5.376, 7.509], [0.001, 5.376, 7.509], [-1.9, 9.407, 7.402], [1.901, 4.031, 7.402], [-1.9, 4.031, 7.402], [-1.901, 6.721, 7.402], [-5.702, 6.721, 7.402], [-1.901, 1.345, 7.402], [-1.901, 8.064, 9.35], [1.901, 2.688, 9.35], [-1.901, 2.688, 9.35], [-3.802, 6.72, 9.35], [0.0, 1.344, 9.35], [0.0, 6.72, 9.35], [-3.802, 9.408, 9.35], [0.0, 4.032, 9.35], [-3.802, 4.032, 9.35], [-3.804, 5.385, 11.237], [3.804, 5.375, 11.215], [-0.011, 5.373, 11.228], [-1.895, 9.442, 11.199], [1.896, 4.043, 11.246], [-1.914, 4.009, 11.292], [-1.909, 6.687, 11.197], [-5.696, 6.741, 11.291], [-1.906, 1.326, 11.248], [-1.908, 8.062, 12.933], [-5.736, 8.14, 13.104], [-1.882, 2.609, 13.102], [-3.803, 6.75, 13.201], [0.037, 1.276, 13.122], [-0.064, 6.71, 13.214], [-3.757, 9.391, 13.176], [-0.054, 4.078, 13.145], [-3.807, 3.977, 13.138], [-1.983, 7.917, 15.448], [-5.708, 10.538, 15.087], [-3.807, 5.204, 15.517], [-7.688, 7.948, 15.468], [-4.866, 7.777, 15.596], [-0.876, 5.261, 15.446], [-2.952, 10.643, 15.412], [0.906, 7.877, 15.593], [-3.839, 9.256, 17.762], [-0.102, 6.57, 17.811], [-5.821, 6.543, 17.82], [-1.921, 3.9, 17.79], [-2.936, 6.582, 17.737], [-6.648, 9.324, 17.66], [-0.995, 9.247, 17.724], [-4.887, 11.871, 17.651], [-1.979, 7.921, 20.094], [-5.78, 10.61, 20.094], [-3.879, 5.233, 20.094], [-7.681, 7.921, 20.094], [-4.83, 7.921, 20.094], [-1.028, 5.233, 20.094], [-2.929, 10.61, 20.094], [0.872, 7.921, 20.094], [-3.879, 9.265, 22.418], [-0.078, 6.577, 22.418], [-5.78, 6.577, 22.418], [-1.979, 3.889, 22.418], [-2.929, 6.577, 22.418], [-6.731, 9.265, 22.418], [-1.028, 9.265, 22.418], [-4.83, 11.954, 22.418]]}, "run_times": ["search of a film's placings with PET-MAD (77 atoms): 64 s on 16 vCPUs (AMD EPYC).", "r²SCAN+rVV10 relaxation of a slab, 5 runs (32 to 77 atoms): 76 to 137 s each on 16 vCPUs (AMD EPYC, Intel Xeon)."]}